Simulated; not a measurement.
{"material": "amorphous Hf₅₀Nb₃₇Ta₁₃ oxide", "nominal_atomic_percent": {"Hf": 15.38, "Nb": 11.38, "O": 69.23, "Ta": 4.0}, "how_its_cells_were_made": "The learned potential PET-MAD-S 1.6 cooled 6 melts of about 104 atoms (starting temperature 4200 to 4500 K) at 92 to 290 K/ps, with its pressure corrected to DFT's, to 45% of their starting temperature, and then to 300 K in a few ps. VASP, in r²SCAN+rVV10 without spin, then relaxed each glass's atoms and volume at 0 K. Springs kept the hot anions from pairing. So fast a quench leaves more disorder than a real glass has, and the composition may really crystallise or unmix.", "cell": "Number 2 of 6. One cell's values scatter about the glass's.", "atoms_in_the_cell": {"Hf": 16, "Nb": 12, "O": 72, "Ta": 4}, "structure": {"method": "A learned potential's quench, last relaxed in r²SCAN+rVV10 by our DFT code.", "cubic_cell_side_angstrom": 11.187, "positions_angstrom": {"Hf": [[7.8, 0.24, 0.92], [1.18, 4.64, 4.28], [1.85, 5.15, 7.75], [9.33, 9.87, 9.67], [5.91, 8.55, 0.06], [9.73, 9.56, 6.41], [4.97, 10.91, 6.05], [0.05, 0.64, 0.55], [1.1, 7.89, 5.23], [4.3, 10.12, 9.16], [7.19, 5.26, 10.2], [3.68, 0.65, 0.84], [7.53, 6.14, 2.27], [3.8, 9.09, 3.02], [1.17, 3.8, 0.76], [9.48, 3.68, 2.07]], "Nb": [[7.02, 9.0, 3.69], [9.35, 6.8, 7.77], [10.96, 6.44, 10.3], [1.58, 9.76, 7.61], [1.48, 8.96, 0.08], [10.34, 0.53, 3.57], [3.55, 5.73, 10.68], [5.27, 4.7, 7.15], [6.13, 3.23, 1.1], [1.96, 2.05, 9.36], [10.43, 7.54, 2.65], [5.88, 1.8, 9.26]], "O": [[7.6, 2.2, 1.74], [1.87, 4.0, 9.93], [7.35, 10.57, 2.77], [8.34, 5.88, 6.51], [8.47, 8.03, 2.55], [10.73, 8.93, 3.9], [10.95, 9.72, 8.32], [4.89, 3.12, 8.45], [3.6, 9.95, 7.2], [8.92, 5.56, 9.28], [3.8, 11.02, 2.58], [10.39, 4.72, 5.09], [9.22, 0.46, 10.67], [0.67, 6.62, 3.61], [10.44, 7.6, 6.37], [4.54, 2.45, 1.46], [9.09, 2.74, 6.3], [8.13, 9.12, 5.18], [3.18, 4.49, 3.87], [5.33, 9.54, 4.61], [9.67, 11.14, 1.91], [6.24, 5.59, 8.47], [1.81, 8.01, 7.24], [7.94, 4.56, 0.92], [5.79, 4.72, 2.43], [8.02, 4.37, 3.65], [5.53, 0.21, 8.09], [8.54, 8.44, 7.92], [3.85, 6.98, 3.09], [11.15, 7.66, 0.93], [1.57, 7.07, 10.31], [6.75, 0.69, 5.73], [0.34, 4.05, 2.58], [1.99, 2.02, 0.4], [0.44, 1.2, 9.73], [2.56, 5.2, 1.0], [5.6, 8.74, 9.27], [6.59, 3.91, 6.17], [9.61, 0.22, 5.45], [10.73, 4.98, 0.2], [2.31, 9.53, 9.5], [2.32, 8.62, 1.65], [4.18, 7.35, 11.11], [3.7, 1.12, 9.8], [0.74, 0.74, 2.76], [6.49, 6.87, 3.83], [10.96, 9.87, 11.01], [9.78, 7.8, 9.92], [1.59, 5.87, 5.9], [6.99, 6.81, 0.33], [5.66, 8.7, 2.09], [0.6, 9.93, 5.96], [6.8, 3.24, 10.37], [0.06, 5.96, 8.39], [3.81, 1.17, 5.5], [9.66, 2.2, 3.53], [1.34, 3.16, 7.75], [1.89, 10.82, 0.5], [6.08, 1.01, 11.08], [7.46, 1.93, 8.28], [1.22, 2.67, 5.0], [2.63, 8.86, 4.58], [10.53, 2.52, 0.81], [4.49, 10.12, 0.02], [3.39, 3.86, 6.59], [9.57, 5.82, 2.45], [5.12, 4.8, 11.04], [7.65, 9.66, 11.02], [8.78, 10.87, 7.83], [2.08, 0.86, 7.64], [3.5, 5.69, 8.67], [4.78, 5.91, 5.76]], "Ta": [[4.69, 5.63, 3.84], [8.23, 1.13, 6.71], [2.46, 2.24, 6.27], [8.63, 4.34, 5.41]]}}, "density": {"method": "The volume that VASP's r²SCAN+rVV10 gave after the learned potential's quench.", "known_error": "It was 4% from the measured density (root mean square) in 45 oxide glasses and dense films.", "g_per_cm3": 6.93}, "thermal_conductivity": {"method": "Calculated by the harmonic theory of Allen and Feldman, in r²SCAN+rVV10 without spin, by our plane-wave PAW DFT code. That relaxed the cell's atoms again at its volume, to 0.003 eV/Å, and found its force constants by perturbation theory, at 500 eV and Γ. They were interpolated to 4×4×4 wavevectors, with the long-ranged forces of the Born charges. A mode's diffusivity sums its couplings to the others by the heat flux, and we gave that sum's delta function a Gaussian's standard deviation of 1.1 meV, which is four spacings of the lower half of the modes. The modes have Bose–Einstein statistics, and the structure is frozen at every temperature. Anharmonicity, the long free paths of sound waves, any electrons' heat and a film's interfaces are left out.", "known_error": "It usually reads low, and it failed its check on films. For about 55 bulk oxide glasses at room temperature, it gave a median 0.8 of the measured value, and 0.65 to 1.1 for eight in ten. About a quarter of those were measured as diffusivities, which we multiplied by our own heat capacities. For 19 oxide and nitride films the median was 0.8 too, but that range was 0.5 to 1.6, and it predicted the changes between one laboratory's films no better than assuming none. In–Zn and In–Ga–Zn oxides read 0.45 to 0.75, and no oxide of Hf or Zr could be checked. Other temperatures are nearly unchecked, and the cold values can be much lower still, as Si₃N₄'s was at 100 K.", "cautions": ["Some of these results are doubtful; see the notes after them."], "at_300_k_w_per_m_k": 0.725, "along_x_y_and_z_at_300_k_w_per_m_k": [0.688, 0.73, 0.757], "by_temperature_w_per_m_k": {"100 K": 0.36, "150 K": 0.492, "200 K": 0.593, "250 K": 0.668, "300 K": 0.725, "400 K": 0.799, "500 K": 0.842, "600 K": 0.869}, "notes_on_the_results": {"cautions": ["In this cell, some interpolated modes away from Γ are imaginary, and are left out."]}}, "dielectric_response": {"method": "Perturbation theory in r²SCAN+rVV10 by our DFT code, on a shifted 2×2×2 mesh, with the ions' part from the harmonic modes at Γ. One soft mode can dominate that part in a cell.", "known_error": "These weren't themselves checked against measurements. In 356 oxide cells both constants were a median 2% above those of a method in VASP, whose static constant erred by about 25% against measured oxides. That one was 1.6 to 1.8 times too high for five of nine films with much La or Zr, and only 0.4 to 0.6 of the four highest measured constants, those of Nb₂O₅, SrTa₂O₆, LaLuO₃ and a bismuth borate.", "electronic_dielectric_constant": 4.33, "static_dielectric_constant": 19.4, "mean_born_charges_e": {"Hf": 5.26, "Nb": 5.63, "O": -2.42, "Ta": 5.67}}, "notes_on_the_results": {"remarks": ["1 of the 6 melts showed Bragg peaks at first, and ended amorphous only when cooled again, faster."]}, "run_times": ["r²SCAN+rVV10 relaxation, perturbation theory with a field and Allen–Feldman sums in our DFT code (104 atoms): 858 s on 16 vCPUs (AMD EPYC)."]}